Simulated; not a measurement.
{"formula": "NiPd2Te4", "space_group": "C2/m", "property": "relaxed structure and formation energy", "method": {"name": "r²SCAN", "program": "dft", "known_error": "On compounds other than oxides and halides in our tests, it missed measured formation enthalpies by 0.06 eV per atom and volumes by 1.6% on average. Its competing phases and elements may have used any of our builds. Put on one zero, their energies agreed within 0.13 meV per atom in nine of ten, but about one magnetic run in fifty ended in another state."}, "notes": ["A learned potential took the relaxation's first steps, and DFT finished it. No distortion of lower symmetry was looked for, except any that an order of spins or orbitals brings, so the crystal may be unstable against one.", "The values with spin–orbit coupling rest on a further run, with no atom moved. All the others leave it out.", "The hull is built from a list of measured and predicted phases of these elements, in the same method. Most of those were relaxed by a learned potential and then loosely by DFT, which in a few left the potential's cell as it was.", "In our tests the cohesive energies of 22 transition metals missed by 0.4 eV per atom on average, and a compound carries its elements' errors in proportion.", "The states at the Fermi level are averaged over about 0.1 eV.", "A label such as Te1 counts that element's sites, in the structure's order.", "The formation energy is relative to ferromagnetic fcc Ni, fcc Pd (ferromagnetic in r²SCAN, unlike the real metal; the moments lower that metal by about 10 meV per Pd atom) and trigonal Te.", "Our list of phases has no other structure of this formula, so none was compared."], "structure": {"cell": {"a": 12.935, "b": 4.111, "c": 6.981, "beta": 122.87}, "sites": [["Ni", "2a", 0, 0, 0], ["Pd", "4i", 0.2583, 0, 0.244], ["Te", "4i", 0.1109, 0, 0.7743], ["Te", "4i", 0.3749, 0, 0.718]], "relaxed_in": "r²SCAN", "before_relaxation": {"source": "a calculated one from the Alexandria database", "space_group": "C2/m", "cell": {"a": 12.923, "b": 4.152, "c": 7.016, "beta": 122.88}, "sites": [["Ni", "2a", 0, 0, 0], ["Pd", "4i", 0.2595, 0, 0.2449], ["Te", "4i", 0.1094, 0, 0.7705], ["Te", "4i", 0.3738, 0, 0.7186]]}}, "values": {"formation_energy_eV_per_atom": -0.279, "energy_above_hull_meV_per_atom": 34, "cohesive_energy_eV_per_atom": 3.41, "band_gap_eV": 0.0, "states_at_fermi_level_per_eV_per_atom": 0.48, "unenhanced_sommerfeld_coefficient_mJ_per_K2_per_mol_of_atoms": 1.14, "density_g_per_cm3": 8.33, "volume_Å3_per_atom": 22.27, "magnetic_order": "none", "formation_energy_with_spin_orbit_eV_per_atom": -0.273, "band_gap_with_spin_orbit_eV": 0.0, "states_at_fermi_level_with_spin_orbit_per_eV_per_atom": 0.48, "dimensions_of_bonding": 3, "is_polar": false, "nearest_neighbours_Å": {"Ni–Te": 2.64, "Pd–Te": 2.71}, "neighbours": {"Ni": "6 Te (2 at 2.64 and 4 at 2.69 Å) and 2 Pd at 2.81 Å [NiTe₆ octahedron, angles 81 to 99°]", "Pd": "6 Te (2 at 2.71, 1 at 2.76 and 3 at 2.79 Å) and 1 Ni at 2.81 Å [PdTe₆ octahedron, angles 81 to 99°]", "Te1": "1 Ni at 2.64 Å and 3 Pd (2 at 2.71 and 1 at 2.76 Å)", "Te2": "2 Ni at 2.69 Å and 3 Pd at 2.79 Å"}, "shortest_distances_of_other_pairs_Å": {"Pd–Pd": 3.88}, "lowest_mixture_of_other_formulas": [{"formula": "Ni2PdTe4", "space_group": "Fd-3m", "share_of_atoms": 0.5, "formation_energy_eV_per_atom": -0.268, "structure_is_from": "Alexandria"}, {"formula": "PdTe2", "space_group": "P-3m1", "share_of_atoms": 0.321, "formation_energy_eV_per_atom": -0.334, "structure_is_from": "the Materials Project"}, {"formula": "Pd3Te2", "space_group": "R32", "share_of_atoms": 0.179, "formation_energy_eV_per_atom": -0.398, "structure_is_from": "OQMD"}], "energy_above_that_mixture_meV_per_atom": 34}, "notes_on_the_results": {"notes": ["Through its 6 Te, Ni shares faces with 2 Pd, edges with 2 Ni, and corners with 12 Pd. Through its 6 Te, Pd shares a face with 1 Ni, edges with 6 Pd, and corners with 6 Ni.", "No lower state came from starting with parallel or opposed spins."]}, "run_times": {"relaxation_and_ground_state": ["The learned potential PET-OMat, first guess at the structure, which DFT may not use (7 atoms): 6 s on 4 vCPUs (AMD EPYC).", "r²SCAN single point, 9 runs (7 atoms): from 11 s (225 k-points, light settings) to 23 s (225 k-points, spin-polarised, light settings) on 4 vCPUs (AMD EPYC), summing to 2.2 min.", "r²SCAN single point, 6 runs: from 9 s (7 atoms, 576 k-points) to 24 s (14 atoms, 120 k-points, spin-polarised, light settings) on 16 vCPUs (AMD EPYC), summing to 1.7 min.", "r²SCAN relaxation (7 atoms, 270 k-points, 6 steps): 14 s on 16 vCPUs (AMD EPYC).", "r²SCAN single point with band energies (7 atoms, 288 k-points, bands at 372 k-points): 16 s on 16 vCPUs (AMD EPYC).", "r²SCAN single point with density of states (7 atoms, 135 k-points, 1,080-point k-mesh for the density of states): 14 s on 16 vCPUs (AMD EPYC).", "r²SCAN+SOC single point with density of states (7 atoms, 135 k-points, 1,080-point k-mesh for the density of states): 34 s on 16 vCPUs (AMD EPYC).", "Together these used 58 vCPU-minutes."]}}